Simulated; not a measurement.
{"formula": "CaSn2O3", "space_group": "Pnma", "property": "Raman spectrum", "method": {"name": "harmonic modes at Γ, from force constants by displacements in r²SCAN+rVV10, and Born charges and Raman tensors by perturbation theory in r²SCAN, with Placzek's formula for a powder's areas at 532 nm and 300 K, off resonance", "program": "The DFT code, with our own scripts for the modes, their symmetries and their areas", "known_error": "In our tests on 40 insulators, half of 110 measured Raman lines were met within 1.4%, and nine in ten within 7%; the line of largest area was the one that is measured strongest in 8 of 10 crystals (whose spectra we took from memory), and no efficiency was set against a measured one."}, "notes": ["Strongest means of largest area. Widths aren't calculated, and a narrow line may stand taller.", "Only a few kinds of bond are examined in naming a mode's motion, so it may also stretch others.", "The values leave out spin–orbit coupling.", "The remaining notes are on the crystal's structure and ground state.", "The gap in r²SCAN+rVV10 is typically 20 to 30% too narrow, by our tests."], "caution": "Some of these results are doubtful; see the notes after them.", "values": {"lines_allowed_by_symmetry": 36, "strongest_line_cm-1": 127, "strongest_line_percent_of_area": 18, "strongest_line_efficiency_1e-9_per_cm_per_sr": 700, "total_efficiency_1e-9_per_cm_per_sr": 3900, "lines": [{"frequency_cm-1": 23, "symmetry": "B2g", "area_percent_of_strongest": null, "kinetic_energy_and_motion": "Sn 72%, O 15%"}, {"frequency_cm-1": 26, "symmetry": "Ag", "area_percent_of_strongest": null, "kinetic_energy_and_motion": "Sn 73%"}, {"frequency_cm-1": 45, "symmetry": "B3g", "area_percent_of_strongest": null, "kinetic_energy_and_motion": "Sn 91%"}, {"frequency_cm-1": 46, "symmetry": "B1g", "area_percent_of_strongest": null, "kinetic_energy_and_motion": "Sn 76%"}, {"frequency_cm-1": 84, "symmetry": "B1g", "area_percent_of_strongest": 34, "kinetic_energy_and_motion": "Sn 93%"}, {"frequency_cm-1": 121, "symmetry": "B1g", "area_percent_of_strongest": "<1", "kinetic_energy_and_motion": "Sn 72%"}, {"frequency_cm-1": 122, "symmetry": "Ag", "area_percent_of_strongest": 56, "kinetic_energy_and_motion": "Sn 69%, Ca 16%, O 15%"}, {"frequency_cm-1": 124, "symmetry": "B3g", "area_percent_of_strongest": "<1", "kinetic_energy_and_motion": "Sn 90%"}, {"frequency_cm-1": 127, "symmetry": "B2g", "area_percent_of_strongest": 100, "kinetic_energy_and_motion": "Sn 75%, Ca 18%"}, {"frequency_cm-1": 145, "symmetry": "B2g", "area_percent_of_strongest": 10, "kinetic_energy_and_motion": "Sn 91%"}, {"frequency_cm-1": 147, "symmetry": "Ag", "area_percent_of_strongest": 55, "kinetic_energy_and_motion": "Sn 54%, O 30%, Ca 16%"}, {"frequency_cm-1": 154, "symmetry": "B3g", "area_percent_of_strongest": "<1", "kinetic_energy_and_motion": "Sn 86%"}, {"frequency_cm-1": 163, "symmetry": "Ag", "area_percent_of_strongest": 82, "kinetic_energy_and_motion": "Sn 54%, Ca 25%, O 21%"}, {"frequency_cm-1": 214, "symmetry": "B3g", "area_percent_of_strongest": 3, "kinetic_energy_and_motion": "Ca 88%"}, {"frequency_cm-1": 221, "symmetry": "Ag", "area_percent_of_strongest": 7, "kinetic_energy_and_motion": "O 73%"}, {"frequency_cm-1": 222, "symmetry": "B2g", "area_percent_of_strongest": 1, "kinetic_energy_and_motion": "Ca 61%, Sn 27%"}, {"frequency_cm-1": 223, "symmetry": "B1g", "area_percent_of_strongest": 3, "kinetic_energy_and_motion": "O 95%"}, {"frequency_cm-1": 253, "symmetry": "B2g", "area_percent_of_strongest": 29, "kinetic_energy_and_motion": "Ca 62%, O 20%, Sn 19%"}, {"frequency_cm-1": 256, "symmetry": "Ag", "area_percent_of_strongest": 8, "kinetic_energy_and_motion": "O 65%, Ca 33%"}, {"frequency_cm-1": 259, "symmetry": "B1g", "area_percent_of_strongest": "<1", "kinetic_energy_and_motion": "Ca 54%, Sn 40%"}, {"frequency_cm-1": 276, "symmetry": "Ag", "area_percent_of_strongest": 46, "kinetic_energy_and_motion": "Ca 80%"}, {"frequency_cm-1": 290, "symmetry": "B3g", "area_percent_of_strongest": 4, "kinetic_energy_and_motion": "O 87%"}, {"frequency_cm-1": 296, "symmetry": "B2g", "area_percent_of_strongest": 15, "kinetic_energy_and_motion": "O 76%, Ca 22%"}, {"frequency_cm-1": 339, "symmetry": "B1g", "area_percent_of_strongest": "<1", "kinetic_energy_and_motion": "O 84%"}, {"frequency_cm-1": 341, "symmetry": "B2g", "area_percent_of_strongest": 3, "kinetic_energy_and_motion": "O 83%"}, {"frequency_cm-1": 345, "symmetry": "B3g", "area_percent_of_strongest": 10, "kinetic_energy_and_motion": "O 88%; stretches Sn–O"}, {"frequency_cm-1": 369, "symmetry": "Ag", "area_percent_of_strongest": 33, "kinetic_energy_and_motion": "O 89%"}, {"frequency_cm-1": 391, "symmetry": "B3g", "area_percent_of_strongest": 6, "kinetic_energy_and_motion": "O 94%; stretches Sn–O"}, {"frequency_cm-1": 395, "symmetry": "B2g", "area_percent_of_strongest": 3, "kinetic_energy_and_motion": "O 89%"}, {"frequency_cm-1": 413, "symmetry": "B2g", "area_percent_of_strongest": "<1", "kinetic_energy_and_motion": "O 99%"}, {"frequency_cm-1": 434, "symmetry": "Ag", "area_percent_of_strongest": 36, "kinetic_energy_and_motion": "O 92%"}, {"frequency_cm-1": 532, "symmetry": "B1g", "area_percent_of_strongest": 3, "kinetic_energy_and_motion": "O 95%; stretches Sn–O"}, {"frequency_cm-1": 548, "symmetry": "Ag", "area_percent_of_strongest": "<1", "kinetic_energy_and_motion": "O 95%; stretches Sn–O"}, {"frequency_cm-1": 570, "symmetry": "B1g", "area_percent_of_strongest": "<1", "kinetic_energy_and_motion": "O 87%; stretches Sn–O"}, {"frequency_cm-1": 642, "symmetry": "B3g", "area_percent_of_strongest": 5, "kinetic_energy_and_motion": "O 96%; stretches Sn–O"}, {"frequency_cm-1": 654, "symmetry": "B2g", "area_percent_of_strongest": "<1", "kinetic_energy_and_motion": "O 96%; stretches Sn–O"}], "optical_modes_by_where_symmetry_allows_them": {"Raman": "10Ag + 8B1g + 10B2g + 8B3g", "infrared": "9B1u + 7B2u + 9B3u", "neither Raman nor infrared": "8Au"}, "mean_electronic_permittivity": 5.55}, "structure": {"cell": {"a": 5.722, "b": 13.943, "c": 5.387}, "sites": [["Ca", "4c", 0.2269, 0.25, 0.0368], ["Sn", "8d", 0.2339, 0.6029, 0.0032], ["O", "4c", 0.3175, 0.25, 0.6193], ["O", "8d", 0.0074, 0.6429, 0.7196]], "relaxed_in": "r²SCAN+rVV10", "starting_structure": "a calculated one from the Open Quantum Materials Database"}, "ground_state": {"method": "r²SCAN+rVV10", "program": "dft", "energy_above_hull_meV_per_atom": 114, "magnetic_order": "none"}, "notes_on_the_results": {"notes": ["Its lines under 50 cm⁻¹ aren't counted among the strongest, in the shares or in the efficiencies. They lie close to the laser's own line, and their areas go nearly as the inverse square of an unsure frequency. As calculated, and in percent of the strongest line above 50 cm⁻¹, those areas are 23 at 23, 96 at 26, 182 at 45 and 2 at 46 cm⁻¹.", "The line at 163 cm⁻¹ is 82% as strong as the strongest, so a small error could make them change places.", "In the vibration at 127 cm⁻¹, with the largest move of an atom taken as 0.1 Å, the first-order changes of length include −0.04 to +0.04 Å for Sn–O (2.05 to 2.16 Å long, and changing most at 2.08) and −0.10 to +0.10 Å for Ca–O (2.31 to 2.49 Å long, and changing most at 2.49).", "For the three strongest lines above 50 cm⁻¹, the sites with at least 15% of the kinetic energy are: Sn (75%) and Ca (18%) in the B2g line at 127 cm⁻¹; Sn (54%), Ca (25%) and O2 (20%) in the Ag line at 163 cm⁻¹; Sn (69%) and Ca (16%) in the Ag line at 122 cm⁻¹. An element's sites are numbered in the structure's order.", "With a least direct gap of only 1.79 eV in r²SCAN+rVV10, the Raman strengths are rough, and in our test a gap of 1.2 eV gave ZnO the wrong strongest line. They grow fast as a gap narrows, so any error in the gap shows in them, and a laser of 2.33 eV that is near the real gap, or above it, gives other strengths, by resonance.", "A separate calculation of its harmonic spectrum, by frozen waves, found no imaginary mode at its own wavevectors."]}, "run_times": {"this_property": ["r²SCAN+rVV10 finite-difference Γ-point phonons with their ground state (24 atoms, 40 k-points): 2.1 min on 16 vCPUs (AMD EPYC).", "r²SCAN DFPT permittivity and Born charges with their ground state (24 atoms, 40 k-points, further k-points of its own for the field's response): 32 s on 16 vCPUs (AMD EPYC).", "r²SCAN DFPT Raman tensors and χ⁽²⁾ with their ground state (24 atoms, 40 k-points, 147-point k-mesh for the density and further k-points of its own for the field's response): 3.0 min on 16 vCPUs (AMD EPYC).", "Together these used 90 vCPU-minutes."]}}